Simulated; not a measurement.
{"formula": "InGaWO6", "space_group": "P-31c", "property": "phonon spectrum", "method": {"name": "harmonic phonons by finite displacements in r²SCAN", "program": "The DFT code for the forces and phonopy 4.13 for the interpolation, with our own scripts for the force constants and sums", "known_error": "In our tests of r²SCAN on insulators without moments, the highest optical frequency at Γ, without any longitudinal shift, was typically 1.3% from the measured one (91 crystals) and the entropy at 298 K 1.2% (62), with nine in ten within about 6 and 4%, but one soft polar mode was 30% too low."}, "notes": ["The force constants are from frozen waves at 4 distinct wavevectors, on a superlattice that is at least 10 Å across.", "The LO–TO splitting is from Born charges and ε∞ found by perturbation theory with r²SCAN.", "The sums over the modes are given whether or not the crystal survives to each temperature, and leave out anharmonicity and thermal expansion.", "An instability between the calculated wavevectors could be missed, as could a weak one to a uniform strain.", "The Debye temperature is that of a Debye spectrum with the same mean frequency, and can lie far from the usual one, which rests on the sound waves.", "The dispersion's lines are in the reciprocal axes of the conventional cell, and run from Γ up to the wave that doubles the primitive cell. A point with * is interpolated, which is least sure for the lowest branches, and can make a real mode imaginary. At ζ = 0 the longitudinal modes have their shift for that direction.", "The values leave out spin–orbit coupling.", "The remaining notes are on the crystal's structure and ground state.", "In a wide-gap oxide of Ti, V, Nb, Ta, Mo or W, the gap in r²SCAN is typically 0 to 15% below the measured edge of absorption, by our tests."], "structure": {"cell": {"a": 5.064, "c": 9.211}, "sites": [["In", "2b", 0, 0, 0], ["Ga", "2c", "1/3", "2/3", 0.25], ["W", "2d", "2/3", "1/3", 0.25], ["O", "12i", 0.0084, 0.3593, 0.6356]], "relaxed_in": "r²SCAN", "starting_structure": "a calculated one from the Alexandria database"}, "values": {"has_imaginary_modes": false, "highest_frequency_cm-1": 822, "optical_frequencies_at_gamma_cm-1": [75, 85, 98, 98, 121, 121, 144, 161, 181, 181, 201, 214, 214, 236, 236, 258, 258, 268, 268, 293, 293, 305, 305, 312, 344, 384, 384, 384, 398, 398, 411, 460, 473, 473, 481, 496, 496, 578, 585, 586, 586, 590, 614, 614, 620, 620, 647, 647, 753, 813, 816], "frequencies_at_zone_boundary_cm-1": {"M": [50, 78, 90, 101, 104, 111, 132, 132, 137, 147, 159, 162, 184, 202, 226, 236, 244, 250, 250, 282, 287, 288, 292, 301, 312, 312, 327, 348, 372, 388, 394, 416, 432, 433, 436, 467, 478, 492, 496, 519, 534, 578, 590, 604, 606, 612, 630, 642, 652, 671, 725, 732, 813, 819], "A": [55, 55, 55, 55, 85, 85, 100, 100, 159, 159, 159, 159, 212, 212, 227, 227, 227, 227, 263, 263, 263, 263, 298, 298, 298, 298, 326, 326, 390, 390, 390, 390, 400, 400, 486, 486, 486, 486, 487, 487, 588, 588, 594, 594, 594, 594, 639, 639, 639, 639, 751, 751, 815, 815], "L": [80, 80, 87, 87, 101, 101, 132, 132, 146, 146, 162, 162, 188, 188, 226, 226, 246, 246, 273, 273, 285, 285, 296, 296, 311, 311, 341, 341, 372, 372, 406, 406, 432, 432, 453, 453, 485, 485, 508, 508, 553, 553, 601, 601, 617, 617, 630, 630, 661, 661, 729, 729, 816, 816]}, "dispersion_cm-1": {"(ζ, 0, 0)": {"ζ = 0": [0, 0, 0, 75, 85, 98, 98, 121, 137, 144, 161, 181, 185, 201, 214, 216, 236, 236, 258, 268, 268, 291, 293, 305, 305, 312, 344, 344, 384, 384, 384, 398, 411, 429, 460, 473, 481, 497, 497, 577, 579, 585, 586, 586, 590, 614, 614, 620, 631, 647, 753, 761, 813, 816], "ζ = 1/4*": [52, 58, 77, 90, 99, 100, 119, 119, 136, 150, 158, 160, 172, 197, 218, 226, 235, 248, 275, 280, 283, 287, 296, 296, 310, 323, 339, 354, 365, 380, 397, 418, 422, 436, 437, 452, 490, 491, 497, 545, 549, 586, 594, 598, 599, 606, 619, 637, 640, 649, 746, 748, 811, 821], "ζ = 1/2": [50, 78, 90, 101, 104, 111, 132, 132, 137, 147, 159, 162, 184, 202, 226, 236, 244, 250, 250, 282, 287, 288, 292, 301, 312, 312, 327, 348, 372, 388, 394, 416, 432, 433, 436, 467, 478, 492, 496, 519, 534, 578, 590, 604, 606, 612, 630, 642, 652, 671, 725, 732, 813, 819]}, "(ζ, ζ, 0)": {"ζ = 0": [0, 0, 0, 75, 85, 98, 98, 121, 137, 144, 161, 181, 185, 201, 214, 216, 236, 236, 258, 268, 268, 291, 293, 305, 305, 312, 344, 344, 384, 384, 384, 398, 411, 429, 460, 473, 481, 497, 497, 577, 579, 585, 586, 586, 590, 614, 614, 620, 631, 647, 753, 761, 813, 816], "ζ = 1/3*": [78, 78, 87, 100, 112, 112, 123, 123, 146, 151, 158, 158, 199, 199, 228, 240, 240, 243, 259, 259, 289, 289, 299, 303, 321, 321, 342, 342, 375, 391, 406, 407, 425, 425, 455, 455, 470, 472, 509, 509, 537, 537, 604, 610, 610, 625, 625, 640, 670, 670, 715, 727, 817, 817], "ζ = 1/2": [50, 78, 90, 101, 104, 111, 132, 132, 137, 147, 159, 162, 184, 202, 226, 236, 244, 250, 250, 282, 287, 288, 292, 301, 312, 312, 327, 348, 372, 388, 394, 416, 432, 433, 436, 467, 478, 492, 496, 519, 534, 578, 590, 604, 606, 612, 630, 642, 652, 671, 725, 732, 813, 819]}, "(0, 0, ζ)": {"ζ = 0": [0, 0, 0, 85, 97, 98, 98, 121, 121, 144, 181, 181, 201, 214, 214, 214, 236, 236, 258, 258, 268, 268, 293, 293, 305, 305, 316, 344, 384, 384, 384, 398, 398, 411, 473, 473, 481, 493, 497, 497, 585, 586, 586, 590, 614, 614, 620, 620, 647, 647, 750, 753, 813, 816], "ζ = 1/4*": [28, 28, 48, 80, 80, 86, 96, 130, 138, 138, 175, 175, 206, 214, 218, 218, 234, 234, 260, 260, 267, 267, 295, 295, 302, 302, 318, 338, 386, 386, 390, 396, 396, 408, 477, 477, 483, 491, 494, 494, 586, 588, 588, 589, 604, 604, 629, 629, 645, 645, 750, 752, 814, 816], "ζ = 1/2": [55, 55, 55, 55, 85, 85, 100, 100, 159, 159, 159, 159, 212, 212, 227, 227, 227, 227, 263, 263, 263, 263, 298, 298, 298, 298, 326, 326, 390, 390, 390, 390, 400, 400, 486, 486, 486, 486, 487, 487, 588, 588, 594, 594, 594, 594, 639, 639, 639, 639, 751, 751, 815, 815]}}, "density_of_states": {"bin_width_cm-1": 50, "percent_of_modes": [0, 8, 9, 8, 7, 10, 8, 5, 9, 6, 4, 5, 10, 2, 3, 1, 4]}, "mean_frequency_cm-1": 375, "mean_frequency_by_element_cm-1": {"In": 159, "Ga": 225, "W": 182, "O": 468}, "debye_temperature_of_the_mean_frequency_K": 718, "widest_gap_cm-1": 49, "branch_groups": [{"branches": 50, "range_cm-1": [0, 673], "kinetic_energy_percent": {"O": 64, "In": 12, "Ga": 12, "W": 12}}, {"branches": 2, "range_cm-1": [710, 761], "kinetic_energy_percent": {"O": 93}}, {"branches": 2, "range_cm-1": [810, 822], "kinetic_energy_percent": {"O": 99}}], "zero_point_energy_meV_per_atom": 69.7, "vibrational_free_energy_meV_per_atom": {"50 K": 69, "100 K": 68, "200 K": 59, "298 K": 43, "600 K": -40, "1000 K": -207}, "vibrational_entropy_J_per_K_mol_atoms": {"50 K": 1.3, "100 K": 4.7, "200 K": 12.2, "298 K": 18.8, "600 K": 33.6, "1000 K": 45.7}, "isochoric_heat_capacity_J_per_K_mol_atoms": {"50 K": 2.8, "100 K": 7.4, "200 K": 14.5, "298 K": 18.6, "600 K": 23.0, "1000 K": 24.2}, "isochoric_specific_heat_at_298_K_J_per_g_K": 0.361, "mean_on_site_force_constant_N_per_m": {"In": 210, "Ga": 269, "W": 586, "O": 236}, "rms_displacement_along_one_axis_at_298_K_Å": {"In": 0.068, "Ga": 0.073, "W": 0.062, "O": 0.075}, "rms_displacement_along_one_axis_at_0_K_Å": {"In": 0.033, "Ga": 0.038, "W": 0.028, "O": 0.053}, "rms_displacement_by_axis_at_298_K_Å": {"In": {"c": 0.065, "perpendicular to c": 0.07}, "Ga": {"c": 0.088, "perpendicular to c": 0.064}, "W": {"c": 0.071, "perpendicular to c": 0.058}, "O": {"c": 0.077, "perpendicular to c": 0.073}}}, "ground_state": {"method": "r²SCAN", "program": "dft", "energy_above_hull_meV_per_atom": 42, "magnetic_order": "none"}, "notes_on_the_results": {"notes": ["The optical frequencies at Γ are without the shift of the longitudinal modes, which takes none above the highest.", "The zone's boundary is listed only where a wave doubles the cell. The softest mode there has 52% of its kinetic energy on W and 42% on In. In moves furthest."]}, "run_times": {"this_property": ["r²SCAN single point (18 atoms, 96 k-points): 12 s on 4 vCPUs (AMD EPYC).", "r²SCAN single point, 47 runs: from 8 s (18 atoms, 96 k-points) to 25 s (36 atoms, 48 k-points) on 16 vCPUs (AMD EPYC), summing to 14 min.", "r²SCAN DFPT permittivity and Born charges with their ground state (18 atoms, 48 k-points, further k-points of its own for the field's response): 19 s on 16 vCPUs (AMD EPYC).", "phonopy, phonon spectrum and thermal properties from given force constants (18 atoms): 6 s on 4 vCPUs (AMD EPYC).", "phonopy, phonon density of states from given force constants (18 atoms): 3 s on 4 vCPUs (AMD EPYC).", "phonopy, phonon dispersion from given force constants (18 atoms): 2 s on 4 vCPUs (AMD EPYC).", "Together these used 3.7 vCPU-hours."]}}